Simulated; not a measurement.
{"formula": "TlF3", "space_group": "Im-3", "property": "Bader charges", "method": {"name": "r²SCAN, with Bader's analysis of the density", "program": "our DFT code", "known_error": "In our tests on over 100 crystals, our DFT code's and VASP's mean charges of an element differed by 0.01 e in the median, and by about 0.3 e at most, in perchlorates, where our DFT code's match a calculation with all the electrons."}, "notes": ["A Bader charge is not an oxidation state: in a salt it's usually smaller, and in an alloy it also counts how the atoms share the space.", "Our own script averages the atoms' charges, and gives any maximum of the density on a bond between two like atoms of a non-metal or metalloid to those atoms.", "The values leave out spin–orbit coupling.", "The remaining notes are on the crystal's structure and ground state.", "The gap of a halide in r²SCAN is typically 25 to 35% too narrow, by our tests."], "structure": {"cell": {"a": 8.243}, "sites": [["Tl", "8c", 0.25, 0.25, 0.25], ["F", "24g", 0, 0.188, 0.3008]], "relaxed_in": "r²SCAN", "starting_structure": "a calculated one from the Open Quantum Materials Database"}, "values": {"mean_charges_e": {"Tl": 2.01, "F": -0.67}, "mean_basin_volumes_Å3": {"Tl": 15.1, "F": 16.7}}, "ground_state": {"method": "r²SCAN", "program": "our DFT code", "energy_above_hull_meV_per_atom": 51, "magnetic_order": "none"}, "notes_on_the_results": {"notes": ["The basins leave out 7% of the cell, where the density is under 0.001 electrons per bohr³.", "The remaining notes are on the crystal's structure and ground state.", "The crystal lies 51 meV per atom above another structure of this formula, a measured one (COD 1523805) in space group Pnma."]}, "run_times": {"this_property": ["Our DFT code, r²SCAN single point with Bader charges (16 atoms, 6×6×6 k-mesh): 22 s on 4 vCPUs (Intel Xeon)."]}}